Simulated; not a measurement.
{"formula": "CaBe(PO4)F", "space_group": "P2_1/c", "property": "electric field gradients and quadrupole couplings", "method": {"name": "r²SCAN", "program": "dft", "known_error": "In our tests on 74 crystals, 83 quadrupole couplings of various elements lay typically 10% from the measured ones, and within 25% four times in five, though small ones can be far off."}, "notes": ["The gradients are for atoms at rest. Vzz is the tensor's principal value of largest size. A coupling is the size of eQVzz/h, for the isotope's tabulated quadrupole moment Q (Stone, IAEA, INDC(NDS)-0833, 2021). A site's number counts its element's sites in the structure's order.", "The remaining notes are on the crystal's structure and ground state.", "The gap in r²SCAN is typically 20 to 30% too narrow, by our tests."], "caution": "Some of these results are doubtful; see the notes after them.", "values": {"sites": {"Ca": {"Vzz_1e21_V_per_m2": -1.59, "asymmetry": 0.97, "isotope": "43Ca", "quadrupole_coupling_size_MHz": 1.57, "highest_NQR_line_MHz": 0.302}, "Be": {"Vzz_1e21_V_per_m2": 0.159, "asymmetry": 0.95, "isotope": "9Be", "quadrupole_coupling_size_MHz": 0.204, "highest_NQR_line_MHz": 0.116}, "P": {"Vzz_1e21_V_per_m2": -2.12, "asymmetry": 0.55}, "O1": {"Vzz_1e21_V_per_m2": 8.75, "asymmetry": 0.32, "Vzz_axis": "towards a neighbouring P", "isotope": "17O", "quadrupole_coupling_size_MHz": 5.42, "highest_NQR_line_MHz": 1.59}, "O2": {"Vzz_1e21_V_per_m2": 8.97, "asymmetry": 0.24, "Vzz_axis": "towards a neighbouring P", "isotope": "17O", "quadrupole_coupling_size_MHz": 5.55, "highest_NQR_line_MHz": 1.65}, "O3": {"Vzz_1e21_V_per_m2": 9.25, "asymmetry": 0.38, "Vzz_axis": "towards a neighbouring P", "isotope": "17O", "quadrupole_coupling_size_MHz": 5.72, "highest_NQR_line_MHz": 1.67}, "O4": {"Vzz_1e21_V_per_m2": 9.45, "asymmetry": 0.37, "Vzz_axis": "towards a neighbouring P", "isotope": "17O", "quadrupole_coupling_size_MHz": 5.85, "highest_NQR_line_MHz": 1.71}, "F": {"Vzz_1e21_V_per_m2": 5.24, "asymmetry": 0.88}}}, "structure": {"cell": {"a": 4.741, "b": 7.668, "c": 9.728, "beta": 91.18}, "sites": [["Ca", "4e", 0.0041, 0.1113, 0.1704], ["Be", "4e", 0.4552, 0.0864, 0.6618], ["P", "4e", 0.4757, 0.7293, 0.5813], ["O", "4e", 0.2464, 0.601, 0.5395], ["O", "4e", 0.3179, 0.1546, 0.8067], ["O", "4e", 0.3394, 0.6079, 0.1464], ["O", "4e", 0.348, 0.2178, 0.5434], ["F", "4e", 0.2158, 0.5937, 0.8255]], "relaxed_in": "r²SCAN", "starting_structure": "a calculated one from the Materials Project"}, "ground_state": {"method": "r²SCAN", "program": "dft", "energy_above_hull_meV_per_atom": 0, "magnetic_order": "none"}, "notes_on_the_results": {"notes": ["By Löwdin's projections, O2's p orbital along the axis of Vzz holds 1.53 electrons, and the two across it 1.78 each on average; O3's p orbital along the axis of Vzz holds 1.54 electrons, and the two across it 1.78 each on average; O4's p orbital along the axis of Vzz holds 1.53 electrons, and the two across it 1.78 each on average. These counts move charge from anions to cations, so they compare only between sites with like neighbours, and to about 0.03 electron. In our tests such counts followed large changes of a gradient, but not always those of about 10%.", "Where the asymmetry is near 1, Vzz's sign and axis say little."]}, "run_times": {"this_property": ["r²SCAN single point with electric field gradients (32 atoms, 108 k-points): 10 s on 16 vCPUs (AMD EPYC).", "r²SCAN single point (32 atoms, 108 k-points): 16 s on 16 vCPUs (AMD EPYC).", "Together these used 6.9 vCPU-minutes."]}}